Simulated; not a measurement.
{"formula": "Cs2K3NiAs2", "space_group": "P6_3/mmc", "property": "relaxed structure and formation energy", "method": {"name": "r²SCAN+rVV10", "program": "dft"}, "notes": ["A learned potential took the relaxation's first steps, and DFT finished it. No distortion of lower symmetry was looked for, except any that an order of spins or orbitals brings, so the crystal may be unstable against one.", "The hull is built from a list of measured and predicted phases of these elements, in the same method. Most of those were relaxed by a learned potential and then loosely by DFT, which in a few left the potential's cell as it was.", "In our tests the cohesive energies of 22 transition metals missed by 0.4 eV per atom on average, and a compound carries its elements' errors in proportion.", "A label such as K1 counts that element's sites, in the structure's order.", "Our list of phases has no other structure of this formula, so none was compared.", "r²SCAN+rVV10 can choose the wrong magnetic order, or give one to a crystal that really has none."], "caution": "Some of these results are doubtful; see the notes after them.", "structure": {"cell": {"a": 5.749, "c": 20.003}, "sites": [["Cs", "4f", "1/3", "2/3", 0.0514], ["K", "2c", "1/3", "2/3", 0.25], ["K", "4e", 0, 0, 0.1592], ["Ni", "2d", "1/3", "2/3", 0.75], ["As", "4f", "1/3", "2/3", 0.6365]], "relaxed_in": "r²SCAN+rVV10", "before_relaxation": {"source": "a calculated one, made by putting other elements into a structure from the Materials Project or the Crystallography Open Database and relaxing it with the learned potential PET-OMat", "space_group": "P6_3/mmc", "cell": {"a": 5.859, "c": 20.367}, "sites": [["Cs", "4f", "1/3", "2/3", 0.0532], ["K", "2c", "1/3", "2/3", 0.25], ["K", "4e", 0, 0, 0.1592], ["Ni", "2d", "1/3", "2/3", 0.75], ["As", "4f", "1/3", "2/3", 0.6377]]}}, "values": {"formation_energy_eV_per_atom": -0.4, "energy_above_hull_meV_per_atom": 49, "cohesive_energy_eV_per_atom": 2.32, "band_gap_eV": 0.07, "gap_is_direct": false, "least_direct_gap_eV": 0.22, "density_g_per_cm3": 3.43, "volume_Å3_per_atom": 35.78, "magnetic_order": "antiferromagnetic", "kind_of_order_is_decided_in_this_method": false, "net_moment_μB_per_formula_unit": 0.0, "dimensions_of_bonding": 3, "is_polar": false, "nearest_neighbours_Å": {"Ni–As": 2.27, "K–Ni": 3.32, "K–As": 3.35, "Cs–As": 3.73}, "neighbours": {"Cs": "4 As (3 at 3.73 and 1 at 3.76 Å), 3 Cs at 3.90 Å and 4 K (3 at 3.96 and 1 at 3.97 Å) [CsAs₄ tetrahedron, angles 101 to 117°]", "K1": "3 Ni at 3.32 Å, 6 K at 3.78 Å and 2 Cs at 3.97 Å", "K2": "3 As at 3.35 Å, 4 K (1 at 3.63 and 3 at 3.78 Å) and 3 Ni at 3.78 Å", "Ni": "2 As at 2.27 Å (180° apart) and 3 K at 3.32 Å", "As": "1 Ni at 2.27 Å, 3 K at 3.35 Å and 4 Cs (3 at 3.73 and 1 at 3.76 Å) [AsNiK₃Cs₄ cube]"}, "lowest_mixture_of_other_formulas": [{"formula": "CsK2As", "space_group": "Fm-3m", "share_of_atoms": 0.75, "formation_energy_eV_per_atom": -0.481, "structure_is_from": "the Materials Project"}, {"formula": "Cs2NiAs2", "space_group": "Cmcm", "share_of_atoms": 0.156, "formation_energy_eV_per_atom": -0.561, "structure_is_from": "the Materials Project"}, {"formula": "Ni", "share_of_atoms": 0.094}], "energy_above_that_mixture_meV_per_atom": 49}, "notes_on_the_results": {"notes": ["The formation energy is relative to bcc Cs, bcc K, ferromagnetic fcc Ni and grey As.", "The magnetic order is undecided, since the lowest states are too close to rank with confidence.", "A distortion to a lower symmetry strains the crystal by up to 0.2% and shifts atoms by up to 0.08 Å, which is averaged out in the structure that is given.", "The band gap is indirect, from M to Γ. The least direct gap lies at Γ.", "Calculated moments can open a gap as narrow as this crystal's in one that is really a metal, as r²SCAN's do in TaSe₂, though a real gap may also be wider."], "on_the_method": {"known_error": "On compounds with a large volume per atom in our tests, it missed measured formation enthalpies by 0.06 eV per atom and volumes by 1.7% on average. Its competing phases and elements may have used any of our builds. Put on one zero, their energies agreed within 0.13 meV per atom in nine of ten, but about one magnetic run in fifty ended in another state."}}, "run_times": {"relaxation_and_ground_state": ["The learned potential PET-OMat, first guess at the structure, which DFT may not use (16 atoms): 12 s on 4 vCPUs (AMD EPYC).", "r²SCAN+rVV10 single point, 2 runs (16 atoms): 33 s (72 k-points, light settings) and 63 s (32 k-points, spin-polarised) on 4 vCPUs (Intel Xeon).", "r²SCAN+rVV10 single point, 10 runs (spin-polarised): from 17 s (16 atoms, 72 k-points, light settings) to 85 s (16 atoms, 168 k-points) on 16 vCPUs, summing to 7.8 min.", "r²SCAN+rVV10 relaxation, 8 runs (spin-polarised): from 53 s (16 atoms, 243 k-points, 2 steps) to 5.1 min (32 atoms, 150 k-points, 2 steps) on 16 vCPUs (Intel Xeon), summing to 20 min.", "r²SCAN+rVV10 single point with band energies, 2 runs (16 atoms, 168 k-points, spin-polarised): 2.2 min (bands at 21 k-points) and 3.2 min (bands at 102 k-points) on 16 vCPUs (Intel Xeon).", "Together these used 9.0 vCPU-hours."]}}